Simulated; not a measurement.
{"formula": "Ag6AuF12", "space_group": "P-1", "property": "band gap and magnetic moments under pressure", "method": {"name": "r²SCAN, from cells of slightly less and more volume with the shape and atoms relaxed, at 0 K", "program": "dft", "known_error": "In our tests of r²SCAN on nine mostly stiff crystals without moments, the gap's dE/d ln V was on average 1.0 eV from the measured one and its dE/dP 7 meV per GPa, though a soft crystal's error per GPa can be many times that, and those tests say nothing of a magnet's slopes."}, "notes": ["The slopes leave out spin–orbit coupling, which can change them.", "The remaining notes are on the crystal's structure and ground state.", "r²SCAN can choose the wrong magnetic order, or give one to a crystal that really has none."], "caution": "Some of these results are doubtful; see the notes after them.", "values": {"gap_slope_with_pressure_meV_per_GPa": null, "gap_slope_with_log_volume_eV": null, "least_direct_gap_slope_with_log_volume_eV": 1.1, "log_moment_slope_with_log_volume": -1.78, "hydrostatic_bulk_modulus_GPa": 43.5}, "structure": {"cell": {"a": 6.541, "b": 6.545, "c": 7.154, "alpha": 100.49, "beta": 102.78, "gamma": 97.16}, "sites": [["Ag", "2i", 0.1374, 0.3074, 0.5998], ["Ag", "2i", 0.311, 0.599, 0.1407], ["Ag", "2i", 0.3984, 0.8429, 0.6719], ["Au", "1a", 0, 0, 0], ["F", "2i", 0.0509, 0.8984, 0.6465], ["F", "2i", 0.0541, 0.2914, 0.9715], ["F", "2i", 0.1485, 0.5881, 0.3813], ["F", "2i", 0.305, 0.9887, 0.0739], ["F", "2i", 0.3421, 0.5429, 0.8291], ["F", "2i", 0.4165, 0.1925, 0.5821]], "relaxed_in": "r²SCAN", "starting_structure": "a calculated one from the Alexandria database"}, "ground_state": {"method": "r²SCAN", "program": "dft", "energy_above_hull_meV_per_atom": 38, "band_gap_eV": 0.07, "band_gap_with_spin_orbit_eV": 0.06, "magnetic_order": "ferromagnetic", "kind_of_order_is_decided_in_this_method": false}, "notes_on_the_results": {"notes": ["With 1% less and more volume (steps of 0.01 in ln V), and the shape and atoms relaxed, in the same magnetic order, the pressure changes by +0.45 and −0.42 GPa, which is a bulk modulus of 43.5 GPa. Each 1% of volume changes a by 0.15%, b by 0.72% and c by 0.15%, and the angles too.", "The r²SCAN gap changes by −4 meV when squeezed and by −3 meV when stretched. Those make no single slope. The squeezed side alone gives a dE/d ln V of 0.37 eV and the stretched side −0.34, and neither counts as a result.", "The least direct gap changes by −11 meV when squeezed and by +11 meV when stretched, so its dE/d ln V is 1.10 eV and its dE/dP is −25.2 meV per GPa.", "The integral of the spin density's size, which is 0.10 μB per atom, changes by +1.85% when squeezed and by −1.70% when stretched, so d ln m/d ln V is −1.78. The net moment doesn't change.", "The remaining notes are on the crystal's structure and ground state.", "The magnetic order is undecided, since the lowest states are too close to rank with confidence.", "Without a U, the gap in r²SCAN of a compound with moments on an open d shell can be several times too narrow."]}, "run_times": {"this_property": ["r²SCAN relaxation in a fixed cell, 11 runs (19 atoms, 336 k-points, spin-polarised): from 70 s (1 step) to 3.4 min (6 steps) on 16 vCPUs, summing to 25 min.", "r²SCAN single point with band energies, 3 runs (19 atoms, 336 k-points, spin-polarised): from 77 s to 86 s (both of those: bands at 439 k-points) on 16 vCPUs (AMD EPYC), summing to 4.1 min.", "Together these used 7.7 vCPU-hours."]}}